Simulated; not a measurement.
{"formula": "Bi6O5F8", "space_group": "P1", "property": "elastic stiffness", "method": {"name": "r²SCAN, from the stresses under strains of about 1% with the atoms relaxed, at 0 K", "program": "dft", "known_error": "In our tests of r²SCAN on semiconductors and insulators without moments, the bulk modulus was typically 6% from the measured one (167 crystals), and the shear modulus 4%, mostly too high (57)."}, "notes": ["The constants are the independent ones, in Voigt's notation, with x along a and y in the plane of a and b.", "The first three moduli are a polycrystal's, as Hill's means of Reuss's and Voigt's bounds, and they give the sound speeds and the Debye temperature. The hydrostatic bulk modulus is a single crystal's, in the limit of zero pressure. The minimum conductivity is Cahill's estimate of what vibrations alone would carry in the same solid fully disordered, at high temperature, and isn't the crystal's.", "An elastically stable crystal can still have unstable vibrations.", "The values leave out spin–orbit coupling.", "The remaining notes are on the crystal's structure and ground state.", "With spin–orbit coupling a gap in r²SCAN is usually too narrow, so it needn't be nearer the real one than the gap without."], "caution": "The crystal's structure or ground state is in some doubt; see the notes after the results.", "structure": {"cell": {"a": 3.994, "b": 5.836, "c": 12.158, "alpha": 90.25, "beta": 89.66, "gamma": 89.68}, "sites": [["Bi", "1a", 0, 0, 0], ["Bi", "1a", 0.005, 0.0156, 0.6787], ["Bi", "1a", 0.0687, 0.0178, 0.369], ["Bi", "1a", 0.4905, 0.4674, 0.1795], ["Bi", "1a", 0.4977, 0.4276, 0.8452], ["Bi", "1a", 0.5098, 0.4491, 0.5134], ["O", "1a", 0.4715, 0.2861, 0.3489], ["O", "1a", 0.4935, 0.2109, 0.0037], ["O", "1a", 0.4982, 0.2113, 0.6911], ["O", "1a", 0.9868, 0.2353, 0.5282], ["O", "1a", 0.9977, 0.2175, 0.8424], ["F", "1a", 0.0022, 0.7349, 0.8573], ["F", "1a", 0.4523, 0.9198, 0.4918], ["F", "1a", 0.4841, 0.8064, 0.2755], ["F", "1a", 0.4941, 0.7233, 0.0201], ["F", "1a", 0.5174, 0.703, 0.6895], ["F", "1a", 0.9758, 0.638, 0.4332], ["F", "1a", 0.9923, 0.6485, 0.1603], ["F", "1a", 0.9999, 0.1963, 0.1788]], "relaxed_in": "r²SCAN", "starting_structure": "a calculated one from the Alexandria database"}, "values": {"bulk_modulus_GPa": 61.9, "shear_modulus_GPa": 36.3, "young_modulus_GPa": 91.1, "poisson_ratio": 0.25, "elastically_stable": true, "elastic_constants_GPa": {"C11": 96.7, "C12": 32.8, "C13": 38.7, "C22": 126, "C23": 46.1, "C33": 119, "C44": 33.6, "C55": 42.1, "C66": 34.1, "C14": -7.5, "C15": -7.2, "C16": -1.8, "C24": -9.3, "C25": -3.8, "C26": 1.9, "C34": -10.9, "C35": -2.2, "C36": 0.0, "C45": -3.6, "C46": -1.2, "C56": -0.9}, "density_g_per_cm3": 8.71, "hydrostatic_bulk_modulus_GPa": 59.6, "bulk_modulus_bounds_GPa": [59.6, 64.1], "shear_modulus_bounds_GPa": [35.7, 36.9], "universal_anisotropy_index": 0.25, "bulk_over_shear_modulus": 1.7, "young_moduli_along_x_y_z_GPa": [79.8, 104, 93.3], "linear_compressibilities_along_x_y_z_per_TPa": [7.44, 4.73, 4.61], "longitudinal_sound_speed_km_per_s": 3.56, "transverse_sound_speed_km_per_s": 2.04, "mean_sound_speed_km_per_s": 2.27, "debye_temperature_K": 274, "minimum_lattice_thermal_conductivity_W_per_m_K": 0.7}, "ground_state": {"method": "r²SCAN", "program": "dft", "energy_above_hull_meV_per_atom": 44, "magnetic_order": "none"}, "notes_on_the_results": {"notes": ["The remaining notes are on the crystal's structure and ground state.", "Another structure of this formula, one from the Materials Project in space group P2_1/c, lies 10 meV per atom below the crystal.", "Without spin–orbit coupling, a wide gap in r²SCAN of an oxide of Bi is typically within about 10% of the measured edge of absorption."]}, "run_times": {"this_property": ["r²SCAN relaxation in a fixed cell for the elastic constants, 13 runs (19 atoms, 64 k-points): from 35 s to 2.5 min (both of those: 9 steps) on 16 vCPUs, summing to 17 min."]}}